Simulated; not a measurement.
{"formula": "Pb2PoS", "space_group": "R-3m", "property": "refractive index and optical absorption", "method": {"name": "r²SCAN+rVV10 by independent particles, moved to HSE06's gap, without excitons, local fields, phonons or spin–orbit coupling", "program": "dft", "known_error": "In our test on PbTe, whose gap spin–orbit coupling nearly closes, this method falsely made it a solar cell of 28% efficiency."}, "notes": ["If p, d or f levels of Pb and Po form a band edge, spin–orbit coupling mixes them, which can shrink the spread between polarisations.", "The onsets share the error of HSE06's gap. In our tests on 56 compounds of Tl, Pb or Bi, HSE06 without spin–orbit coupling missed the measured gap by 0.5 eV on average, and was usually too wide.", "Coordinates of k are in the reciprocal axes of the conventional cell.", "The remaining notes are on the crystal's structure and ground state.", "Nearly all the compounds of Po from which the hull is built are copies of like elements' compounds, so a missing competing phase is likelier than usual.", "Without spin–orbit coupling, the gap in r²SCAN+rVV10 of a compound of Pb, Bi or Po can be far wider than the real one, as it is in PbTe and Bi₂Te₃.", "With spin–orbit coupling a gap in r²SCAN+rVV10 is usually too narrow, so it needn't be nearer the real one than the gap without."], "caution": "Some of these results are doubtful; see the notes after them.", "structure": {"cell": {"a": 4.443, "c": 21.683}, "sites": [["Pb", "6c", 0, 0, 0.2392], ["Po", "3a", 0, 0, 0], ["S", "3b", 0, 0, 0.5]], "relaxed_in": "r²SCAN+rVV10", "starting_structure": "a guess, made by putting other elements into another crystal's structure, with its cell estimated from like compounds, by learned potentials and a fit to DFT's volumes"}, "values": {"refractive_index_at_long_wavelengths": 4.6, "electronic_permittivity": 21.1, "refractive_index_at_589_nm": 6.62, "refractive_index_at_589_nm_by_polarisation": {"across c": 6.72, "along c": 6.48}, "birefringence_at_long_wavelengths": 0.086, "birefringence_at_589_nm": 0.246, "abbe_number": null, "onset_of_direct_absorption_at_1_per_μm_eV": 0.95, "onset_above_band_gap_eV": 0.27, "onset_of_direct_absorption_at_10_per_μm_eV": 1.52, "direct_absorption_at_589_nm_per_μm": 57, "efficiency_of_an_ideal_solar_cell_0.5_μm_thick_by_direct_absorption_percent": 18.8}, "ground_state": {"method": "r²SCAN+rVV10", "program": "dft", "energy_above_hull_meV_per_atom": 39, "magnetic_order": "none"}, "notes_on_the_results": {"notes": ["Spin–orbit coupling takes much of HSE06's gap, so this spectrum, which lacks it, may be far from the real one.", "Every transition is moved up by 0.14 eV, which makes the least direct gap 0.73 eV, as in HSE06. The band gap in HSE06 is 0.68 eV, and without phonons nothing is absorbed between the two.", "The transition across r²SCAN+rVV10's least direct gap, at the zone-boundary point k = (0, 0.5, 1), is allowed: its Kane energy 2|p|²/m is 1.04 eV, as a mean over polarisations (0.98 across c and 1.1 along c).", "Some polarisation reaches 1 per μm at 0.86 eV, and at 1.01 eV all of them do, a spread of 0.15 eV. By axis, it is first reached at 1.01 eV across c and 0.86 eV along c.", "Up to 8 eV, the mean ε₂, smoothed by 0.1 eV, has a peak of 47 at 2.5 eV.", "Light of 589 nm lies above the direct gap, so the index there is the real part of a complex one, which we haven't tested and which can change fast with the wavelength. The mean index doesn't rise from 656 nm to 486, where it is 6.39 and 5.07, so it has no Abbe number.", "Sunlight (AM1.5G) offers 61.1 mA/cm² above the band gap of 0.68 eV, of which a film 500 nm thick on a mirror, with no reflection at its front, absorbs 51.3 by direct transitions. With only the radiative loss of a perfect absorber with that gap, a film's efficiency would be 18.8%.", "Spin–orbit coupling, which is left out, leaves little or no band gap, and may move the onsets too. A solar cell's efficiency could be far from this one."]}, "run_times": {"this_property": ["HSE06 single point with band energies (4 atoms, 108 k-points, bands at 4 k-points): 29 s on 16 vCPUs (Intel Xeon).", "r²SCAN+rVV10 single point with independent-particle optics, 2 runs (4 atoms, 256 k-points): 17 s (1 k-point for the optics, 8 empty bands) and 6.6 min (23 empty bands, k·p interpolation between the k-points) on 4 vCPUs (Intel Xeon).", "Together these used 35 vCPU-minutes."]}}